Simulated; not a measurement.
{"formula": "Rh3Si", "space_group": "Pnma", "property": "relaxed structure and formation energy", "method": {"name": "r²SCAN", "program": "dft", "known_error": "On alloys and other crystals with few anions or none in our tests, it missed measured formation enthalpies by 0.05 eV per atom and volumes by 1.5% on average. Its competing phases and elements may have used any of our builds. Put on one zero, their energies agreed within 0.13 meV per atom in nine of ten, but about one magnetic run in fifty ended in another state."}, "notes": ["A learned potential took the relaxation's first steps, and DFT finished it. No distortion of lower symmetry was looked for, except any that an order of spins or orbitals brings, so the crystal may be unstable against one.", "The hull is built from a list of measured and predicted phases of these elements, in the same method. Most of those were relaxed by a learned potential and then loosely by DFT, which in a few left the potential's cell as it was.", "In our tests the cohesive energies of 22 transition metals missed by 0.4 eV per atom on average, and a compound carries its elements' errors in proportion.", "The states at the Fermi level are averaged over about 0.1 eV.", "A label such as Rh1 counts that element's sites, in the structure's order.", "The formation energy is relative to fcc Rh and diamond Si."], "structure": {"cell": {"a": 5.226, "b": 7.912, "c": 5.162}, "sites": [["Rh", "4c", -0.0008, 0.25, 0.0283], ["Rh", "8d", 0.1845, 0.0137, 0.6859], ["Si", "4c", 0.4595, 0.25, 0.9887]], "relaxed_in": "r²SCAN", "before_relaxation": {"source": "a calculated one from the Alexandria database", "space_group": "Pnma", "cell": {"a": 5.258, "b": 8.001, "c": 5.216}, "sites": [["Rh", "4c", 0.0004, 0.25, 0.0268], ["Rh", "8d", 0.1847, 0.013, 0.686], ["Si", "4c", 0.4651, 0.25, 0.9923]]}}, "values": {"formation_energy_eV_per_atom": -0.528, "energy_above_hull_meV_per_atom": 33, "cohesive_energy_eV_per_atom": 5.78, "band_gap_eV": 0.0, "states_at_fermi_level_per_eV_per_atom": 0.53, "unenhanced_sommerfeld_coefficient_mJ_per_K2_per_mol_of_atoms": 1.24, "density_g_per_cm3": 10.48, "volume_Å3_per_atom": 13.34, "magnetic_order": "none", "dimensions_of_bonding": 3, "is_polar": false, "nearest_neighbours_Å": {"Rh–Si": 2.39}, "neighbours": {"Rh1": "4 Si at 2.41 to 2.83 Å and 8 Rh at 2.72 to 2.78 Å [distorted cuboctahedron]", "Rh2": "3 Si (1 at 2.39, 1 at 2.44 and 1 at 2.83 Å) and 9 Rh at 2.68 to 2.78 Å", "Si": "10 Rh at 2.39 to 2.83 Å"}, "shortest_distances_of_other_pairs_Å": {"Si–Si": 3.59}, "lowest_mixture_of_other_formulas": [{"formula": "Rh2Si", "space_group": "Pnma", "share_of_atoms": 0.75, "formation_energy_eV_per_atom": -0.748, "structure_is_from": "the Materials Project"}, {"formula": "Rh", "share_of_atoms": 0.25}], "energy_above_that_mixture_meV_per_atom": 33}, "notes_on_the_results": {"notes": ["Another structure of this formula, one built by analogy with a form of Ir₃Si, in space group I4/mcm, lies 11 meV per atom above the crystal.", "No lower state came from starting with parallel spins."]}, "run_times": {"relaxation_and_ground_state": ["The learned potential PET-MAD, first guess at the structure, which DFT may not use (16 atoms): 11 s on 4 vCPUs (AMD EPYC).", "r²SCAN single point, 2 runs (16 atoms): 11 s (36 k-points, spin-polarised) and 19 s (150 k-points, light settings) on 4 vCPUs (Intel Xeon).", "r²SCAN single point, 3 runs (16 atoms): from 6 s to 13 s (both of those: 150 k-points, spin-polarised, light settings) on 16 vCPUs (AMD EPYC), summing to 27 s.", "r²SCAN relaxation (16 atoms, 200 k-points, 6 steps): 29 s on 16 vCPUs (Intel Xeon).", "r²SCAN single point with band energies (16 atoms, 216 k-points, bands at 205 k-points): 13 s on 16 vCPUs (AMD EPYC).", "Together these used 21 vCPU-minutes."]}}